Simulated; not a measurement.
{"formula": "MgCo4O8", "space_group": "R3m", "property": "band gap", "method": {"name": "HSE06, without phonons or spin–orbit coupling", "program": "dft", "known_error": "In our tests on 44 magnetic insulators of 3d metals, HSE06 missed the measured gap, mostly an edge of absorption, by 0.7 eV on average, and was usually too wide."}, "notes": ["Whether the gap is direct is judged in the zone of the magnetic cell, which is twice as large as the crystal's primitive cell and folds its bands.", "The remaining notes are on the crystal's structure and ground state.", "r²SCAN+U can choose the wrong magnetic order, or give one to a crystal that really has none."], "caution": "The crystal's structure or ground state is in some doubt; see the notes after the results.", "values": {"band_gap_eV": 1.92, "gap_type": "direct", "least_direct_gap_eV": 1.92, "sizes_of_the_largest_moments_within_atomic_spheres_μB": {"Co": 2.48, "O": 0.19}}, "structure": {"cell": {"a": 5.654, "c": 14.442}, "sites": [["Mg", "3a", 0, 0, 0], ["Co", "3a", 0, 0, 0.3773], ["Co", "9b", 0.1633, 0.8367, 0.8347], ["O", "3a", 0, 0, 0.2394], ["O", "3a", 0, 0, 0.7655], ["O", "9b", 0.1514, 0.8486, 0.0953], ["O", "9b", 0.1826, 0.8174, 0.568]], "relaxed_in": "r²SCAN+U (U = 2.3 eV on Co)", "starting_structure": "a calculated one from the Materials Project"}, "ground_state": {"method": "r²SCAN+U", "program": "dft", "energy_above_hull_meV_per_atom": 132, "band_gap_eV": 1.28, "magnetic_order": "antiferromagnetic"}, "notes_on_the_results": {"notes": ["The remaining notes are on the crystal's structure and ground state.", "Another structure of this formula, one from the Materials Project in space group C2, lies 38 meV per atom below the crystal."]}, "run_times": {"this_property": ["HSE06 single point with band energies (26 atoms, 32 k-points, bands at 1 k-point, spin-polarised): 73 s on 16 vCPUs (AMD EPYC)."]}}